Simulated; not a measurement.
{"material": "amorphous SiO₂/largely crystalline HfO₂ with an oxide layer of 75% Ti and 25% Yb", "family": "dipole layers between amorphous silica and largely crystalline hafnia", "design": {"dopant": "Ti", "codopant": "Yb", "share": 25}, "added_cations_1e14_per_cm2": {"Ti": 5.44, "Yb": 1.81}, "method": "Learned potentials made this structure. NEP89 quenched the two films, and PET-MAD relaxed them, and then, with every mass set to 25 u, melted the middle of the stack at 5000 K, held it at 3200 K for 4.5 ps, cooled it to 1400 K in 9 ps and then to 100 K, and relaxed it. r²SCAN in VASP at 420 eV (PAW, Γ point, dipole correction) then relaxed it for up to 12 steps, towards 0.12 eV/Å. Atoms tagged 0 stayed where the potentials put them, and those tagged 2 moved as one body. A threshold shift is the vacuum step of a blank, which is the same stack with a layer of HfO₂, less this stack's. The learned potential is poor for open 4f shells, so it melted Lu in place of Yb, and only the DFT relaxation tells the two apart. There Yb is trivalent, with its 4f electrons held in the core, so their levels are left out of the gap. Our DFT code has no PAW file of Eu, Gd or Yb with 4f in the core, so VASP calculated these cells. The undoped ones are our DFT code's.", "check_against_measurements": "This method missed its check: for six elements, differences between mean shifts were 0.32 V off, where 0.25 was allowed and predicting no change gives 0.44. That supports a large change's direction, and not its size. The other quantities are unchecked. Measured with Ti alone, in other stacks: about +0.25 V for 1 nm of its oxide (Maeng et al., Applied Physics Letters 96, 082905, 2010). No measured shift was compared for Yb.", "limits": "There is no silicon channel, gate metal or fixed charge, and the layer was put at the interface by hand. The potentials have no explicit long-range electrostatics. PET-MAD's energies favour large dipoles more than r²SCAN's do, so it probably exaggerates differences between layers. The slab's free faces can set its gap. The melt's height is fixed by an assumed volume for each oxide, which the added thickness mostly repeats.", "note": "This is one small glass. Its step scatters from glass to glass by 0.6 to 1.2 V, depending on the layer, so only the mean of many is a prediction. A state's shares are of its weight inside VASP's PAW spheres, and another division would give other shares.", "zero_of_the_shifts": "The blank only adds HfO₂ to HfO₂, which should shift nothing, yet its vacuum step lies 0.26 ± 0.05 V from that of the stack with no layer, for an unknown cause. So the zero of these shifts is unsure by about that much, and those from the blank were mostly more negative than the measured ones. This layer's mean shift is negative from the blank and positive from the stack with no layer, so the calculation doesn't show which way it moves a threshold.", "threshold_shift_of_all_cells_V": {"mean": -0.087, "standard_error": 0.07, "cells": 126, "mean_from_the_stack_with_no_layer": 0.182}, "r2SCAN": {"vacuum_step_hafnia_less_silica_eV": -2.95, "slab_gap_eV": 2.205, "highest_filled_state_shares": {"Si": 0.01, "O": 0.91, "Hf": 0.0, "Yb": 0.06, "Ti": 0.02}, "lowest_empty_state_shares": {"Si": 0.0, "O": 0.1, "Hf": 0.05, "Yb": 0.0, "Ti": 0.85}, "threshold_shift_V": 0.808, "largest_force_left_eV_per_angstrom": 0.276, "dopants": {"Ti": {"effective_coordination_number": 4.5, "oxygen_bond_angstrom": 1.887, "share_of_its_oxygens_on_Si": 0.26, "share_of_its_oxygens_on_Hf": 0.65}, "Yb": {"effective_coordination_number": 4.85, "oxygen_bond_angstrom": 2.149, "share_of_its_oxygens_on_Si": 0.6, "share_of_its_oxygens_on_Hf": 0.4}}, "Si_O_Si_bridges": 39, "oxygens_on_one_Si": 18, "O_O_bonds": 0}, "structure_from_the_learned_potentials": {"cell_angstrom": [10.5, 10.5, 29.0], "elements": "Si Si O O O Si O Si Si O O Si O O Si O O O O O O Si O O Si Si Si Si O O O Si O O O O Si O Si O O O O O Si O O O Si O O Si O Si O O Si O O O Si O Si O O O O O Si O Si O Hf O Hf O O O O O O O O O Hf Hf Hf Hf O O O O O O O Hf Hf Hf O O O O O Hf Hf O O O O Hf O Hf O O O Hf O Hf Hf O Hf O O Hf O O O O Hf Hf Hf O Hf O O O O O Hf O Hf O O O Yb O O O O O O O Yb Ti Ti O O O Ti Ti Ti O O O O O Ti", "tags": "11010011101110000100101101000010011000100000001101111100010111110011101111111111112121212122211211222122222122221212212212121221212111212111122211111111111111111111111", "positions_angstrom": [[10.302, 7.427, 12.258], [5.791, 7.572, 9.515], [6.332, 1.3, 5.194], [2.012, 1.252, 10.713], [5.314, 8.679, 8.401], [4.929, 1.329, 6.048], [4.171, 1.565, 12.162], [7.68, 3.93, 10.541], [8.475, 1.472, 11.588], [9.841, 3.925, 6.921], [4.75, 3.962, 13.09], [6.666, 9.135, 15.26], [3.075, 2.522, 14.451], [1.359, 10.039, 5.441], [8.41, 9.022, 7.388], [3.289, 8.158, 5.621], [5.456, 6.79, 6.417], [1.047, 3.663, 11.458], [3.045, 9.826, 7.634], [9.927, 9.384, 6.959], [4.514, 6.714, 9.988], [8.284, 3.799, 7.383], [3.51, 9.561, 11.98], [8.001, 10.212, 15.208], [10.483, 0.13, 6.086], [9.017, 9.138, 18.943], [7.74, 1.018, 5.968], [6.879, 6.454, 7.112], [4.402, 2.863, 6.128], [0.426, 1.409, 6.956], [9.965, 1.599, 10.984], [3.821, 6.833, 6.4], [3.861, 0.31, 5.357], [5.132, 6.601, 12.603], [8.893, 4.376, 11.446], [8.003, 7.577, 6.783], [0.567, 2.962, 7.347], [3.082, 6.84, 7.878], [0.806, 2.376, 10.493], [7.867, 2.301, 6.955], [8.279, 9.181, 8.98], [9.19, 0.723, 5.215], [6.716, 6.516, 8.731], [3.444, 5.372, 5.774], [4.472, 10.071, 8.407], [1.948, 3.514, 6.773], [5.847, 9.71, 16.533], [4.253, 0.181, 9.865], [2.856, 9.693, 6.003], [9.553, 6.579, 13.369], [7.357, 2.349, 10.833], [3.508, 5.82, 9.064], [6.596, 8.298, 10.732], [5.807, 5.126, 12.521], [8.104, 3.951, 8.974], [0.556, 2.949, 8.965], [3.469, 4.04, 6.723], [8.499, 1.998, 13.182], [7.447, 10.14, 6.75], [1.18, 2.257, 17.843], [4.423, 2.38, 13.526], [5.728, 1.79, 14.31], [1.6, 5.22, 11.42], [2.388, 5.496, 12.758], [3.98, 4.497, 8.228], [5.157, 0.792, 7.581], [2.404, 5.256, 10.027], [7.967, 10.448, 11.405], [3.404, 0.509, 11.204], [7.414, 4.981, 6.687], [8.078, 9.049, 10.602], [9.273, 8.262, 11.301], [7.629, 1.585, 19.732], [0.484, 3.742, 14.526], [5.534, 9.091, 18.375], [2.312, 7.66, 20.086], [0.037, 4.973, 17.746], [7.333, 2.827, 18.194], [1.595, 6.376, 15.423], [7.335, 3.63, 15.691], [5.828, 2.681, 20.192], [9.405, 2.582, 20.096], [2.345, 9.547, 23.797], [2.186, 5.081, 19.531], [2.342, 2.863, 22.272], [1.134, 2.362, 15.633], [5.842, 8.112, 22.278], [7.489, 6.513, 19.631], [4.093, 6.708, 21.792], [4.023, 7.702, 18.098], [9.344, 9.543, 23.802], [7.592, 9.23, 21.985], [2.342, 1.487, 23.744], [9.498, 8.0, 20.04], [9.022, 5.466, 15.816], [4.095, 0.197, 23.369], [6.73, 5.688, 15.537], [8.813, 3.92, 17.2], [2.343, 6.737, 23.747], [0.593, 9.23, 21.982], [0.596, 6.709, 21.791], [0.674, 7.363, 17.977], [0.593, 3.98, 21.979], [5.843, 2.864, 22.272], [7.594, 0.196, 23.37], [2.341, 4.295, 23.798], [7.591, 6.71, 21.791], [10.199, 8.066, 15.502], [4.092, 1.459, 21.788], [7.593, 5.447, 23.371], [0.595, 1.458, 21.786], [9.343, 2.862, 22.272], [5.881, 5.264, 20.035], [5.844, 4.291, 23.801], [7.122, 7.64, 15.573], [4.093, 5.447, 23.373], [7.594, 1.458, 21.787], [2.206, 8.831, 18.214], [0.594, 5.446, 23.37], [9.344, 6.734, 23.745], [0.586, 1.429, 19.599], [4.093, 3.981, 21.984], [2.404, 2.354, 20.087], [9.343, 8.113, 22.276], [6.098, 0.227, 19.468], [4.096, 9.233, 21.98], [9.343, 1.482, 23.74], [2.377, 3.936, 16.526], [2.344, 8.113, 22.275], [4.251, 1.306, 19.688], [0.594, 0.197, 23.368], [0.459, 0.497, 15.062], [3.978, 6.413, 19.666], [7.61, 8.372, 18.513], [5.842, 9.541, 23.806], [9.396, 2.261, 16.251], [9.344, 4.293, 23.799], [3.78, 10.174, 18.664], [7.602, 1.823, 14.908], [8.973, 0.078, 19.689], [0.471, 6.197, 19.608], [5.844, 1.481, 23.739], [7.594, 3.981, 21.982], [5.84, 6.732, 23.747], [9.267, 4.582, 13.449], [0.859, 8.404, 13.078], [4.87, 5.481, 15.473], [9.708, 9.645, 17.57], [0.523, 6.416, 11.209], [7.077, 5.362, 17.797], [3.446, 7.982, 14.257], [4.29, 2.6, 18.194], [3.053, 4.856, 14.601], [0.072, 6.37, 16.394], [4.564, 8.34, 12.936], [4.246, 4.973, 18.206], [5.895, 9.229, 13.837], [6.319, 4.734, 11.025], [2.655, 3.668, 18.226], [1.695, 8.146, 14.71], [9.847, 9.804, 15.782], [5.702, 7.809, 20.098], [1.944, 9.149, 16.271], [7.063, 5.147, 13.57], [1.207, 10.142, 19.308], [9.116, 5.449, 19.809], [5.771, 4.039, 18.648]]}, "structure_after_r2SCAN": {"cell_angstrom": [10.5, 10.5, 29.0], "elements": "Si Si O O O Si O Si Si O O Si O O Si O O O O O O Si O O Si Si Si Si O O O Si O O O O Si O Si O O O O O Si O O O Si O O Si O Si O O Si O O O Si O Si O O O O O Si O Si O Hf O Hf O O O O O O O O O Hf Hf Hf Hf O O O O O O O Hf Hf Hf O O O O O Hf Hf O O O O Hf O Hf O O O Hf O Hf Hf O Hf O O Hf O O O O Hf Hf Hf O Hf O O O O O Hf O Hf O O O Yb O O O O O O O Yb Ti Ti O O O Ti Ti Ti O O O O O Ti", "tags": "11010011101110000100101101000010011000100000001101111100010111110011101111111111112121212122211211222122222122221212212212121221212111212111122211111111111111111111111", "positions_angstrom": [[10.108, 7.219, 12.177], [5.754, 7.552, 9.492], [6.332, 1.3, 5.194], [1.865, 1.096, 10.619], [5.314, 8.679, 8.401], [4.929, 1.329, 6.048], [3.963, 1.291, 12.189], [7.537, 3.837, 10.48], [8.354, 1.423, 11.555], [9.841, 3.925, 6.921], [4.457, 3.775, 12.951], [6.265, 8.972, 15.121], [2.78, 2.363, 14.341], [1.359, 10.039, 5.441], [8.41, 9.022, 7.388], [3.289, 8.158, 5.621], [5.456, 6.79, 6.417], [1.069, 3.551, 11.437], [3.045, 9.826, 7.634], [9.927, 9.384, 6.959], [4.483, 6.694, 9.975], [8.284, 3.799, 7.383], [3.214, 9.325, 11.783], [7.6, 10.045, 15.154], [10.483, 0.13, 6.086], [8.458, 8.841, 18.769], [7.74, 1.018, 5.968], [6.879, 6.454, 7.112], [4.402, 2.863, 6.128], [0.426, 1.409, 6.956], [9.858, 1.602, 10.997], [3.821, 6.833, 6.4], [3.861, 0.31, 5.357], [4.859, 6.424, 12.542], [8.714, 4.258, 11.447], [8.003, 7.577, 6.783], [0.567, 2.962, 7.347], [3.082, 6.84, 7.878], [0.733, 2.295, 10.459], [7.867, 2.301, 6.955], [8.279, 9.181, 8.98], [9.19, 0.723, 5.215], [6.716, 6.516, 8.731], [3.444, 5.372, 5.774], [4.472, 10.071, 8.407], [1.948, 3.514, 6.773], [5.362, 9.464, 16.381], [4.233, 0.142, 9.872], [2.856, 9.693, 6.003], [9.411, 6.354, 13.318], [7.243, 2.241, 10.723], [3.472, 5.805, 9.058], [6.516, 8.277, 10.725], [5.519, 4.944, 12.411], [8.104, 3.951, 8.974], [0.556, 2.949, 8.965], [3.469, 4.04, 6.723], [8.243, 1.926, 13.164], [7.447, 10.14, 6.75], [0.749, 1.957, 17.74], [4.147, 2.207, 13.481], [5.463, 1.669, 14.3], [1.471, 5.142, 11.355], [2.162, 5.535, 12.728], [3.98, 4.497, 8.228], [5.157, 0.792, 7.581], [2.36, 5.257, 10.022], [7.939, 10.373, 11.424], [3.23, 0.334, 11.122], [7.414, 4.981, 6.687], [7.995, 8.999, 10.579], [9.097, 8.102, 11.286], [7.065, 1.3, 19.552], [0.141, 3.676, 14.513], [4.979, 8.846, 18.191], [1.762, 7.392, 19.937], [-0.235, 4.664, 17.624], [6.831, 2.627, 18.081], [1.363, 6.178, 15.368], [7.016, 3.497, 15.635], [5.282, 2.39, 20.036], [8.856, 2.278, 19.94], [1.787, 9.215, 23.614], [1.681, 4.839, 19.469], [1.784, 2.531, 22.089], [0.586, 2.192, 15.608], [5.284, 7.78, 22.094], [6.921, 6.259, 19.436], [3.535, 6.377, 21.608], [3.468, 7.463, 17.946], [8.786, 9.211, 23.619], [7.034, 8.899, 21.802], [1.784, 1.155, 23.561], [8.914, 7.667, 19.863], [8.585, 5.361, 15.864], [3.537, -0.134, 23.186], [6.307, 5.507, 15.432], [8.352, 3.852, 17.252], [1.785, 6.406, 23.564], [0.035, 8.898, 21.799], [0.038, 6.378, 21.608], [0.194, 7.103, 17.831], [0.035, 3.649, 21.796], [5.285, 2.532, 22.089], [7.036, -0.136, 23.187], [1.782, 3.964, 23.615], [7.033, 6.379, 21.608], [9.866, 7.794, 15.345], [3.534, 1.128, 21.605], [7.035, 5.115, 23.188], [0.037, 1.127, 21.603], [8.785, 2.531, 22.088], [5.349, 4.998, 19.899], [5.286, 3.96, 23.618], [6.712, 7.462, 15.414], [3.534, 5.115, 23.19], [7.036, 1.127, 21.604], [1.672, 8.607, 18.082], [0.036, 5.114, 23.186], [8.785, 6.402, 23.562], [0.047, 1.149, 19.447], [3.535, 3.649, 21.801], [1.858, 2.073, 19.965], [8.785, 7.781, 22.093], [5.538, -0.024, 19.272], [3.538, 8.901, 21.797], [8.785, 1.151, 23.557], [1.954, 3.647, 16.395], [1.786, 7.782, 22.092], [3.704, 1.044, 19.516], [0.036, -0.134, 23.185], [-0.06, 0.353, 14.944], [3.433, 6.167, 19.502], [7.032, 8.112, 18.355], [5.284, 9.209, 23.623], [9.046, 2.207, 16.274], [8.786, 3.962, 23.616], [3.231, 9.918, 18.518], [7.318, 1.688, 14.869], [8.388, -0.215, 19.499], [-0.042, 5.901, 19.403], [5.286, 1.149, 23.556], [7.036, 3.649, 21.799], [5.282, 6.4, 23.564], [8.883, 4.415, 13.453], [0.657, 8.223, 12.987], [4.458, 5.272, 15.414], [9.214, 9.296, 17.422], [0.303, 6.235, 11.096], [6.487, 5.173, 17.659], [3.218, 7.938, 14.264], [3.763, 2.359, 18.062], [2.691, 4.586, 14.483], [-0.246, 6.106, 16.226], [4.24, 8.157, 12.81], [3.689, 4.743, 18.08], [5.578, 9.1, 13.664], [6.134, 4.589, 10.945], [2.109, 3.436, 18.111], [1.444, 7.922, 14.612], [9.462, 9.515, 15.634], [5.148, 7.536, 19.929], [1.446, 9.003, 16.17], [6.733, 4.964, 13.512], [0.646, 9.869, 19.194], [8.541, 5.117, 19.356], [5.224, 3.784, 18.493]]}, "run_times": ["melt and quench of 2 cells with the learned potential PET-MAD, 64 runs (167 atoms): 2,597 to 5,814 s each on 4 vCPUs (AMD EPYC, Intel Xeon).", "r²SCAN relaxation in VASP, 128 runs (167 atoms): 1,083 to 16,173 s each on 16 vCPUs (AMD EPYC, Intel Xeon).", "HSE06 single point in VASP, 4 runs (167 atoms): 1,856 to 2,210 s each on 16 vCPUs (AMD EPYC, Intel Xeon)."]}